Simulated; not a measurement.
{"formula": "RhPd8Au2", "space_group": "C2/m", "property": "relaxed structure and formation energy", "method": {"name": "r²SCAN", "program": "dft", "known_error": "On alloys and other crystals with few anions or none in our tests, it missed measured formation enthalpies by 0.05 eV per atom and volumes by 1.5% on average. Its competing phases and elements may have used any of our builds. Put on one zero, their energies agreed within 0.13 meV per atom in nine of ten, but about one magnetic run in fifty ended in another state."}, "notes": ["A learned potential took the relaxation's first steps, and DFT finished it. No distortion of lower symmetry was looked for, except any that an order of spins or orbitals brings, so the crystal may be unstable against one.", "The values with spin–orbit coupling rest on a further run, with no atom moved and the spins started along c. All the others leave it out.", "The hull is built from a list of measured and predicted phases of these elements, in the same method. Most of those were relaxed by a learned potential and then loosely by DFT, which in a few left the potential's cell as it was.", "In our tests the cohesive energies of 22 transition metals missed by 0.4 eV per atom on average, and a compound carries its elements' errors in proportion.", "The states at the Fermi level are averaged over about 0.1 eV.", "A label such as Pd1 counts that element's sites, in the structure's order.", "The formation energy is relative to fcc Rh, fcc Pd (ferromagnetic in r²SCAN, unlike the real metal; the moments lower that metal by about 10 meV per Pd atom) and fcc Au.", "Our list of phases has no other structure of this formula, so none was compared.", "The magnetic orders were compared without spin–orbit coupling, which is strong on Rh, and can change which is lowest.", "r²SCAN can give a metal moments that are too large, or that the real one lacks, and can choose the wrong order."], "values": {"formation_energy_eV_per_atom": 0.001, "energy_above_hull_meV_per_atom": 41, "cohesive_energy_eV_per_atom": 4.1, "band_gap_eV": 0.0, "states_at_fermi_level_per_eV_per_atom": 1.03, "unenhanced_sommerfeld_coefficient_mJ_per_K2_per_mol_of_atoms": 2.44, "density_g_per_cm3": 13.27, "volume_Å3_per_atom": 15.34, "magnetic_order": "ferromagnetic", "kind_of_order_is_decided_in_this_method": true, "net_moment_μB_per_formula_unit": 4.17, "formation_energy_with_spin_orbit_eV_per_atom": -0.007, "band_gap_with_spin_orbit_eV": 0.0, "states_at_fermi_level_with_spin_orbit_per_eV_per_atom": 1.09, "dimensions_of_bonding": 3, "is_polar": false, "nearest_neighbours_Å": {"Pd–Pd": 2.76, "Rh–Au": 2.78, "Rh–Pd": 2.78}, "neighbours": {"Rh": "8 Pd (4 at 2.78 and 4 at 2.79 Å) and 4 Au at 2.78 Å [cuboctahedron]", "Pd1": "9 Pd (3 at 2.76, 5 at 2.79 and 1 at 2.82 Å), 1 Rh at 2.78 Å and 2 Au at 2.80 Å [cuboctahedron]", "Pd2": "8 Pd at 2.77 to 2.83 Å, 1 Rh at 2.78 Å and 3 Au (2 at 2.78 and 1 at 2.81 Å) [cuboctahedron]", "Pd3": "9 Pd at 2.78 to 2.83 Å and 3 Au at 2.80 Å [cuboctahedron]", "Pd4": "8 Pd (2 at 2.76, 2 at 2.77 and 4 at 2.79 Å), 2 Rh at 2.79 Å and 2 Au at 2.79 Å [cuboctahedron]", "Au": "2 Rh at 2.78 Å and 10 Pd at 2.78 to 2.81 Å [cuboctahedron]"}, "shortest_distances_of_other_pairs_Å": {"Rh–Rh": 3.92, "Au–Au": 3.92}, "lowest_mixture_of_other_formulas": [{"formula": "Pd3Au", "space_group": "Pm-3m", "share_of_atoms": 0.727, "formation_energy_eV_per_atom": -0.055, "structure_is_from": "the Materials Project"}, {"formula": "Pd", "share_of_atoms": 0.182}, {"formula": "Rh", "share_of_atoms": 0.091}], "energy_above_that_mixture_meV_per_atom": 41}, "structure": {"cell": {"a": 14.235, "b": 3.925, "c": 6.264, "beta": 105.34}, "sites": [["Rh", "2a", 0, 0, 0], ["Pd", "4i", 0.0894, 0, 0.4524], ["Pd", "4i", 0.1798, 0, 0.9057], ["Pd", "4i", 0.274, 0, 0.3642], ["Pd", "4i", 0.4553, 0, 0.2732], ["Au", "4i", 0.3636, 0, 0.8201]], "relaxed_in": "r²SCAN", "before_relaxation": {"source": "a calculated one from the Alexandria database", "space_group": "C2/m", "cell": {"a": 14.355, "b": 3.967, "c": 6.31, "beta": 105.3}, "sites": [["Rh", "2a", 0, 0, 0], ["Pd", "4i", 0.0895, 0, 0.4531], ["Pd", "4i", 0.1797, 0, 0.9061], ["Pd", "4i", 0.2739, 0, 0.3638], ["Pd", "4i", 0.4551, 0, 0.2722], ["Au", "4i", 0.3632, 0, 0.8188]]}}, "run_times": {"relaxation_and_ground_state": ["The learned potential PET-MAD, first guess at the structure, which DFT may not use (11 atoms): 19 s on 4 vCPUs (AMD EPYC).", "r²SCAN single point, 2 runs (11 atoms): 25 s (200 k-points, light settings) and 27 s (72 k-points, spin-polarised) on 4 vCPUs (Intel Xeon).", "r²SCAN single point, 13 runs (spin-polarised): from 15 s (11 atoms, 200 k-points, light settings) to 89 s (22 atoms, 120 k-points, light settings) on 16 vCPUs, summing to 8.5 min.", "r²SCAN relaxation, 2 runs (spin-polarised): 26 s (22 atoms, 120 k-points, 4 steps) and 37 s (11 atoms, 225 k-points, 5 steps) on 16 vCPUs.", "r²SCAN single point with band energies (11 atoms, 600 k-points, bands at 383 k-points, spin-polarised): 31 s on 16 vCPUs (AMD EPYC).", "r²SCAN single point with density of states (11 atoms, 135 k-points, 1,080-point k-mesh for the density of states, spin-polarised): 13 s on 16 vCPUs (AMD EPYC).", "r²SCAN+SOC single point with density of states (11 atoms, 135 k-points, 1,080-point k-mesh for the density of states): 2.3 min on 16 vCPUs (Intel Xeon).", "Together these used 3.4 vCPU-hours."]}}